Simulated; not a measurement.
{"formula": "Mg4Ta2O9", "space_group": "P-3c1", "property": "lattice thermal conductivity", "of": {"temperature_K": 300}, "method": {"name": "the phonons' Boltzmann equation with three-phonon, four-phonon and isotope scattering, and wave-like tunnelling between branches, on forces from r²SCAN", "program": "The DFT code, phono3py 4.13 and FourPhonon 1.3, with our own scripts for the force constants", "known_error": "In our test of r²SCAN near 300 K on 44 crystals that are bonded in three dimensions, it lay typically 13% above single crystals' measured values and 50% above polycrystals', and one in ten was off by a factor of 2."}, "notes": ["The conductivity is a mean over directions, for the perfect lattice as it is at 0 K, whether or not that survives to this temperature.", "The force constants were fitted to the forces in 48 randomly displaced supercells, with Born charges found by perturbation theory with r²SCAN.", "The strongest bonds set the cubic forces' share, which says little of a loosely held atom.", "The carriers' medians are weighted by the heat that each mode carries, and that of the free path needn't be the product of the other two. These medians follow whichever modes still carry the heat, so more scattering can raise them.", "Branches are counted from the lowest at each wavevector.", "The phonons' mesh has 147 wavevectors, and a listed mode's share of the heat is that of all its equivalent wavevectors together. The modes nearest Γ also stand for the longer waves that the mesh misses, so their shares, and those of the lowest frequencies, depend on the mesh.", "Tunnelling between branches is in the conductivity, and is left out of the shares of the heat and of the medians. Tunnelling isn't calculated again for any figure in grains, with one isotope or without four-phonon scattering.", "The grains' walls are taken to scatter every phonon.", "Wavevectors q are in the reciprocal axes of the conventional cell.", "The values leave out spin–orbit coupling.", "The remaining notes are on the crystal's structure and ground state.", "In a wide-gap oxide of Ti, V, Nb, Ta, Mo or W, the gap in r²SCAN is typically 0 to 15% below the measured edge of absorption, by our tests."], "structure": {"cell": {"a": 5.155, "c": 14.029}, "sites": [["Mg", "4d", "1/3", "2/3", 0.0162], ["Mg", "4d", "1/3", "2/3", 0.3094], ["Ta", "4c", 0, 0, 0.1427], ["O", "6f", 0.2885, 0, 0.25], ["O", "12g", 0.0287, 0.3467, 0.9153]], "relaxed_in": "r²SCAN", "starting_structure": "a measured one from the Crystallography Open Database"}, "values": {"conductivity_W_per_m_K": 7.9, "conductivity_by_axis_W_per_m_K": {"a": 7.6, "b": 7.6, "c": 8.5}, "isotopically_pure_conductivity_W_per_m_K": 8.0, "conductivity_in_100_nm_grains_W_per_m_K": 4.5, "lattice_thermal_diffusivity_mm2_per_s": 2.8, "isochoric_heat_capacity_MJ_per_m3_K": 2.84, "heat_carriers": {"median_free_path_nm": 71, "median_speed_km_per_s": 3.6, "median_lifetime_ps": 17, "percent_of_heat_capacity_that_carries_half_the_heat": 0.43}, "frequency_below_which_heat_is_carried_cm-1": {"50%": 69, "90%": 126}, "percent_of_heat_by_frequency_cm-1": {"0 to 50": 16, "50 to 75": 51, "75 to 100": 17, "100 to 125": 6, "125 to 150": 3, "150 to 175": 0, "175 to 200": 0, "200 to 225": 1, "225 to 250": 1, "over 250": 5}, "percent_of_heat_by_branch": {"1": 15, "2": 31, "3": 24, "4": 6, "5": 7, "6": 2, "7 to 90": 15}, "modes_that_carry_the_most_heat": [{"branch": 3, "at": "q = (0, 0, 1/3)", "equivalent_wavevectors": 2, "frequency_cm-1": 53, "speed_km_per_s": 6.4, "lifetime_ps": 64, "percent_of_heat": 9.9}, {"branch": 3, "at": "q = (1/7, 0, 0)", "equivalent_wavevectors": 6, "frequency_cm-1": 72, "speed_km_per_s": 6.2, "lifetime_ps": 17, "percent_of_heat": 9.1}, {"branch": 2, "at": "q = (1/7, 0, 0)", "equivalent_wavevectors": 6, "frequency_cm-1": 39, "speed_km_per_s": 3.6, "lifetime_ps": 44, "percent_of_heat": 8.1}, {"branch": 2, "at": "q = (0, 1/7, 1/3)", "equivalent_wavevectors": 6, "frequency_cm-1": 53, "speed_km_per_s": 3.7, "lifetime_ps": 52, "percent_of_heat": 8.0}, {"branch": 2, "at": "q = (1/7, 0, 1/3)", "equivalent_wavevectors": 6, "frequency_cm-1": 51, "speed_km_per_s": 3.8, "lifetime_ps": 39, "percent_of_heat": 6.4}, {"branch": 1, "at": "q = (0, 1/7, 1/3)", "equivalent_wavevectors": 6, "frequency_cm-1": 51, "speed_km_per_s": 3.6, "lifetime_ps": 28, "percent_of_heat": 4.2}, {"branch": 5, "at": "q = (1/7, 0, 1/3)", "equivalent_wavevectors": 6, "frequency_cm-1": 85, "speed_km_per_s": 5.5, "lifetime_ps": 9.8, "percent_of_heat": 3.4}, {"branch": 1, "at": "q = (1/7, 0, 0)", "equivalent_wavevectors": 6, "frequency_cm-1": 36, "speed_km_per_s": 3.4, "lifetime_ps": 19, "percent_of_heat": 3.0}], "heat_capacity_weighted_anharmonic_linewidth_percent_of_frequency": 1.6, "cubic_forces_at_classical_thermal_displacements_percent_of_harmonic": 15, "four_phonon_percent_of_heat_carrying_phonons_scattering": 3, "tunnelling_percent_of_conductivity": 7}, "ground_state": {"method": "r²SCAN", "program": "dft", "energy_above_hull_meV_per_atom": 0, "magnetic_order": "none"}, "notes_on_the_results": {"notes": ["The conductivity would be 3% higher without four-phonon scattering, and unchanged in the relaxation-time approximation.", "Our own correction for the longest sound waves, which phono3py's mesh samples poorly, gives 21% of the conductivity.", "A separate calculation of its harmonic spectrum, by frozen waves, found no imaginary mode at its own wavevectors."]}, "run_times": {"this_property": ["Drawing of randomly displaced supercells: 3 s on 4 vCPUs (Intel Xeon).", "r²SCAN single point, 52 runs: from 11 s (90 atoms, 3 k-points) to 3.3 min (150 atoms, 2×2×2 k-mesh) on 16 vCPUs, summing to 34 min.", "r²SCAN DFPT permittivity and Born charges with their ground state (30 atoms, 36 k-points, 36-point k-mesh for the field's response in a reduced basis): 1.7 min on 16 vCPUs (AMD EPYC).", "phono3py and FourPhonon, phonon Boltzmann transport with three-phonon scattering and randomly sampled four-phonon processes, after a fit of force constants to given forces (30 atoms, 147 three-phonon q-points): 3.3 min on 16 vCPUs (Intel Xeon).", "Together these used 10 vCPU-hours."]}}